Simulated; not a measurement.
{"formula": "PdSi4P4", "space_group": "P1", "property": "lattice thermal conductivity", "of": {"temperature_K": 300}, "method": {"name": "the phonons' Boltzmann equation with three-phonon, four-phonon and isotope scattering but none by electrons, and wave-like tunnelling between branches, on forces from r²SCAN", "program": "The DFT code, phono3py 4.13 and FourPhonon 1.3, with our own scripts for the force constants", "known_error": "In our test of r²SCAN near 300 K on 44 crystals that are bonded in three dimensions, it lay typically 13% above single crystals' measured values and 50% above polycrystals', and one in ten was off by a factor of 2. None of those was a metal or a magnet, or held hydrogen."}, "notes": ["The conductivity is a mean over directions, for the perfect lattice as it is at 0 K, whether or not that survives to this temperature.", "The force constants were fitted to the forces in 296 randomly displaced supercells, without the long-range forces of Born charges, which need a gap.", "In r²SCAN the crystal has no gap, or one of under 0.1 eV. Heat that electrons carry, which is most of a good metal's, is left out, and so is their scattering of phonons. In our test, InAs, InSb and black phosphorus, whose calculated gaps are under 0.1 eV, came within 13% of their measured conductivities. Cu, TiC and θ-TaN came within 15% of the lattice's part in published calculations that have that scattering, but W was 4 times as high. Al was about 2 to 3.5 times as high as published even without it. TiN, HfN, TaC and NbC, which were checked for their high values, were 4 to 9 times as high as published lattice parts.", "The strongest bonds set the cubic forces' share, which says little of a loosely held atom.", "The carriers' medians are weighted by the heat that each mode carries, and that of the free path needn't be the product of the other two. These medians follow whichever modes still carry the heat, so more scattering can raise them.", "Branches are counted from the lowest at each wavevector.", "The phonons' mesh has 1,089 wavevectors, and a listed mode's share of the heat is that of all its equivalent wavevectors together. The modes nearest Γ also stand for the longer waves that the mesh misses, so their shares, and those of the lowest frequencies, depend on the mesh.", "Tunnelling between branches is in the conductivity, and is left out of the shares of the heat and of the medians.", "The grains' walls are taken to scatter every phonon. The values by axis within one grain include tunnelling.", "The crystal is taken as perfectly ordered, and any mixing of its elements on one kind of site, as in a solid solution, would usually lower the conductivity, and greatly if their masses differ widely.", "An element's sites are numbered in the order in which the structure lists them.", "The heat capacity and the diffusivity too are the vibrations' alone.", "The supercells' electrons are smeared by 0.2 eV, which weakens any anomaly that comes from the Fermi surface.", "Wavevectors q are in the reciprocal axes of the conventional cell."], "caution": "The crystal's structure or ground state is in some doubt; see the notes after the results.", "values": {"conductivity_W_per_m_K": 12, "conductivity_by_axis_W_per_m_K": {"a": 11, "b": 11, "c": 13}, "principal_conductivities_W_per_m_K": [7.5, 13, 14], "isotopically_pure_conductivity_W_per_m_K": 12, "conductivity_in_100_nm_grains_W_per_m_K": 5.3, "conductivity_by_axis_within_one_100_nm_grain_W_per_m_K": {"a": 4.8, "b": 5.1, "c": 5.8}, "frequency_below_which_heat_is_carried_in_100_nm_grains_cm-1": {"50%": 89, "90%": 174}, "percent_of_heat_by_the_lowest_three_branches_in_100_nm_grains": 74, "lattice_thermal_diffusivity_mm2_per_s": 6.2, "isochoric_heat_capacity_MJ_per_m3_K": 1.91, "heat_carriers": {"median_free_path_nm": 140, "median_speed_km_per_s": 3.8, "median_lifetime_ps": 32, "percent_of_heat_capacity_that_carries_half_the_heat": 0.49}, "frequency_below_which_heat_is_carried_cm-1": {"50%": 60, "90%": 134}, "percent_of_heat_by_frequency_cm-1": {"0 to 40": 25, "40 to 60": 25, "60 to 80": 17, "80 to 100": 13, "100 to 120": 7, "120 to 140": 4, "140 to 160": 3, "160 to 180": 2, "over 180": 4}, "percent_of_heat_by_branch": {"1": 24, "2": 40, "3": 23, "4": 3, "5": 2, "6": 1, "7 to 27": 6}, "modes_that_carry_the_most_heat": [{"branch": 1, "at": "q = (0, 0, 1/9)", "equivalent_wavevectors": 2, "frequency_cm-1": 25, "speed_km_per_s": 4.5, "lifetime_ps": 180, "percent_of_heat": 2.8}, {"branch": 3, "at": "q = (0, 0, 1/9)", "equivalent_wavevectors": 2, "frequency_cm-1": 42, "speed_km_per_s": 6.9, "lifetime_ps": 70, "percent_of_heat": 2.5}, {"branch": 3, "at": "q = (1/11, 0, 0)", "equivalent_wavevectors": 2, "frequency_cm-1": 46, "speed_km_per_s": 6.8, "lifetime_ps": 72, "percent_of_heat": 2.4}, {"branch": 3, "at": "q = (0, 1/11, 0)", "equivalent_wavevectors": 2, "frequency_cm-1": 44, "speed_km_per_s": 7.7, "lifetime_ps": 60, "percent_of_heat": 2.3}, {"branch": 2, "at": "q = (1/11, 0, 1/9)", "equivalent_wavevectors": 2, "frequency_cm-1": 35, "speed_km_per_s": 4.9, "lifetime_ps": 120, "percent_of_heat": 2.1}, {"branch": 1, "at": "q = (1/11, 0, 0)", "equivalent_wavevectors": 2, "frequency_cm-1": 27, "speed_km_per_s": 4.2, "lifetime_ps": 160, "percent_of_heat": 1.9}, {"branch": 1, "at": "q = (1/11, 0, 1/9)", "equivalent_wavevectors": 2, "frequency_cm-1": 26, "speed_km_per_s": 3.3, "lifetime_ps": 210, "percent_of_heat": 1.8}, {"branch": 2, "at": "q = (0, 1/11, 0)", "equivalent_wavevectors": 2, "frequency_cm-1": 24, "speed_km_per_s": 4.2, "lifetime_ps": 150, "percent_of_heat": 1.7}], "heat_capacity_weighted_anharmonic_linewidth_percent_of_frequency": 0.72, "cubic_forces_at_classical_thermal_displacements_percent_of_harmonic": 16, "four_phonon_percent_of_heat_carrying_phonons_scattering": 3, "tunnelling_percent_of_conductivity": 1}, "structure": {"cell": {"a": 5.108, "b": 5.97, "c": 6.155, "alpha": 88.27, "beta": 71.89, "gamma": 65.99}, "sites": [["Pd", "1a", 0, 0, 0], ["Si", "1a", 0.2781, 0.3645, 0.3948], ["Si", "1a", 0.4258, 0.6277, 0.8343], ["Si", "1a", 0.7023, 0.7688, 0.2094], ["Si", "1a", 0.8935, 0.0024, 0.6531], ["P", "1a", 0.2005, 0.036, 0.3043], ["P", "1a", 0.4102, 0.2887, 0.7112], ["P", "1a", 0.6371, 0.4297, 0.1046], ["P", "1a", 0.8118, 0.6793, 0.5453]], "relaxed_in": "r²SCAN", "starting_structure": "a calculated one from the Alexandria database"}, "ground_state": {"method": "r²SCAN", "program": "dft", "energy_above_hull_meV_per_atom": 47, "magnetic_order": "none"}, "notes_on_the_results": {"notes": ["The direction of the lowest principal value lies 47° from a.", "The conductivity would be 4% higher without four-phonon scattering, and unchanged in the relaxation-time approximation.", "Our own correction for the longest sound waves, which phono3py's mesh samples poorly, gives 16% of the conductivity.", "By the fitted force constants, the lowest optical mode at Γ is 114 cm⁻¹, with 59% of its kinetic energy on Pd, 24% on P (12% on P2) and 16% on Si; and the lowest mode of the waves that double the cell, at q = (0, 1/2, 0), is 70 cm⁻¹, with 71% of its kinetic energy on Pd, 17% on Si and 12% on P. A mode can be low because its atoms are heavy, so these shares needn't show which atom is held most loosely.", "A separate calculation of its harmonic spectrum, by frozen waves, found no imaginary mode at its own wavevectors.", "The remaining notes are on the crystal's structure and ground state.", "The ground state's bands, in r²SCAN, touch or overlap only slightly, and that functional can close a real gap."]}, "run_times": {"this_property": ["Drawing of randomly displaced supercells: 2 s on 4 vCPUs (AMD EPYC).", "r²SCAN single point, 300 runs: from 6 s (27 atoms, 30 k-points) to 40 s (45 atoms, 4×4×4 k-mesh) on 16 vCPUs, summing to 61 min.", "phono3py and FourPhonon, phonon Boltzmann transport with three-phonon scattering and randomly sampled four-phonon processes, after a fit of force constants to given forces (9 atoms, 1,089 three-phonon q-points): 12 min on 16 vCPUs (AMD EPYC).", "Together these used 20 vCPU-hours."]}}